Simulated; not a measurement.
{"formula": "C8H12Cl6N6O2Sn", "space_group": "P-1", "property": "band gap", "method": {"name": "HSE06, without phonons or spin–orbit coupling, but for the values that name the coupling", "program": "dft", "known_error": ""}, "notes": ["HSE06's band edges were sought on its k-mesh, at points where the ground state's bands lie at or near their edges, and where its own levels pointed to a narrower gap. So a place that symmetry doesn't fix is usually taken from those bands, and is only rough.", "The change that spin–orbit coupling makes to the gap is from HSE06 made self-consistent with it.", "Coordinates of k are in the reciprocal axes of the conventional cell."], "structure": {"cell": {"a": 6.862, "b": 6.942, "c": 9.144, "alpha": 100.68, "beta": 98.1, "gamma": 90.96}, "sites": [["Sn", "1a", 0, 0, 0], ["C", "2i", 0.0357, 0.664, 0.4095], ["C", "2i", 0.3309, 0.8149, 0.5616], ["C", "2i", 0.3538, 0.6043, 0.3281], ["C", "2i", 0.4459, 0.7275, 0.4619], ["O", "2i", 0.1419, 0.3715, 0.6088], ["N", "2i", 0.1326, 0.7873, 0.5343], ["N", "2i", 0.1544, 0.5805, 0.3074], ["N", "2i", 0.4548, 0.5117, 0.2265], ["H", "2i", 0.0465, 0.8461, 0.6127], ["H", "2i", 0.0795, 0.4923, 0.2129], ["H", "2i", 0.39, 0.9092, 0.6674], ["H", "2i", 0.3897, 0.419, 0.1323], ["H", "2i", 0.3958, 0.2533, 0.5173], ["H", "2i", 0.3961, 0.4694, 0.7553], ["Cl", "2i", 0.1635, 0.6906, 0.943], ["Cl", "2i", 0.1917, 0.0652, 0.2538], ["Cl", "2i", 0.2615, 0.1674, 0.9105]], "relaxed_in": "r²SCAN+rVV10", "starting_structure": "a measured one from the Crystallography Open Database"}, "values": {"band_gap_eV": 3.95, "gap_type": "indirect", "valence_top_at": "zone-boundary point k = (0.5, 0, 0)", "conduction_bottom_at": "Γ", "least_direct_gap_eV": 4.06, "least_direct_gap_at": "near k = (0.27, 0.07, 0.06)", "band_gap_with_spin_orbit_eV": 3.95, "least_direct_gap_with_spin_orbit_eV": 4.06}, "ground_state": {"method": "r²SCAN+rVV10", "program": "dft", "energy_above_hull_meV_per_atom": 92, "band_gap_eV": 3.17, "band_gap_with_spin_orbit_eV": 3.17, "magnetic_order": "none"}, "run_times": {"this_property": ["HSE06 single point with band energies, 2 runs (35 atoms): 17 s (12 k-points, bands at 1 k-point) and 47 s (18 k-points, bands at 7 k-points) on 16 vCPUs (Intel Xeon).", "HSE06+SOC single point with band energies (35 atoms, 12 k-points, bands at 1 k-point): 90 s on 32 vCPUs (Intel Xeon).", "Together these used 65 vCPU-minutes."]}}